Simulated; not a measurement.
{"material": "amorphous B₀.₈La₀.₂O₁.₅ on 4H-SiC", "family": "amorphous insulators on GaN and silicon carbide", "design": {"channel": "4H-SiC", "host": "B", "guest": "La", "share": 0.2, "nitrogen": 0}, "what": "band alignment of amorphous B₀.₈La₀.₂O₁.₅ on 4H-SiC(0001)", "method": "The line-up is the mean of 10 stacks in r²SCAN, and the insulator's edges are the median of 6 vibrating cells in dielectric-dependent PBE0. All were quenched with the learned potential PET-MAD. The channel's edges are HSE06's, with spin–orbit coupling. The code is our DFT code, but for the channel's lattice and spin–orbit shift and the permittivity, which are VASP's. The interfaces are abrupt, with no interlayer. A stack has a gap if r²SCAN gives it over 0.3 eV at its one k-point. The others are averaged in, and the barriers are unsound if they are the majority. The optical permittivity is from r²SCAN in VASP.", "check_against_measurements": {"summary": "Barriers for holes were compared with 18 photoemission values from three groups, mostly of simple oxides on GaN. A change of insulator within one group's values was 0.63 eV off, against 1.03 eV for predicting no change, but among the metal oxides alone it was hardly better than predicting no change. Barriers for electrons failed the same check (1.6 eV off, no better than no change), and oxynitrides, the interface's own dipole and the other properties are unchecked.", "properties": {"barrier for holes": {"bar": "missed, with an error in a change of 0.63 eV, where 0.5 was allowed and predicting no change gives 1.03", "least_change_taken_as_resolved": "0.65 eV"}}, "failed": {"barrier for electrons": "an error in a change of 1.63 eV, against a bar of 0.50 and 1.60 for predicting no change"}}, "known_limit": "Against 12 measured cases on GaN and SiC, ten of this method's conduction edges were within about 0.8 eV, as often high as low. MgO's was about 3 eV too low, and that of an oxide of Al and Ti 1.5 eV too high. So a change in the barrier for electrons between insulators was no better than predicting none.", "caveats": ["By our own rule, a cell is partly crystallised if its cations' strongest Bragg peak is over half a perfect crystal's. Glassy ones have 0.15 to 0.4 of it, and some lie between.", "The hybrid's gaps of these glasses can miss those of real films by about 2 eV either way. Silica's is 9.9 eV against a measured 8.9 (Afanas'ev and Stesmans, 2000), and MgO's barriers on GaN are 2.3 eV for holes and 0.1 for electrons, against a measured 1.2 and 2.8 (Supardan and colleagues, 2019)."], "percent_of_stacks_with_a_gap": 100.0, "channel_gap_ev": 3.137, "values": {"electron_barrier_ev": 2.52, "hole_barrier_ev": 2.427, "insulator_gap_ev": 8.084, "density_g_cm3": 3.041, "optical_permittivity": 2.579}, "standard_errors_of_sampling": {"electron_barrier_ev": 0.24, "hole_barrier_ev": 0.223, "insulator_gap_ev": 0.092, "density_g_cm3": 0.036, "optical_permittivity": 0.024}, "partly_crystallised_but_counted_with_the_rest": {"stacks": "0 of 10", "cells_of_the_glass": "0 of 6"}, "definitions": "The barrier for holes is the channel's valence edge less the insulator's, and that for electrons is the insulator's conduction edge less the channel's. By our own rule, the glass's valence edge passes over one filled level for every 20 anions, which in oxides usually puts it 0.2 to 0.7 eV under the highest, and with nitrogen can put it further. Its conduction edge passes over up to as many empty levels that are spread over fewer than ten atoms.", "run_times": ["r²SCAN and HSE06 on the channel's crystal in our DFT code (8 atoms): 8 s on 16 vCPUs (Intel Xeon).", "melt, quench and vibrations of the glass with PET-MAD, 6 runs (125 atoms): 1,100 to 3,054 s each on 4 vCPUs (AMD EPYC, Intel Xeon).", "r²SCAN relaxation of the glass in our DFT code, 6 runs (125 atoms): 341 to 1,145 s each on 16 vCPUs (AMD EPYC, Intel Xeon).", "levels of the glass in our DFT code, once with HSE06 and twice with dielectric-dependent PBE0, 6 runs (125 atoms): 296 to 749 s each on 16 vCPUs (AMD EPYC, Intel Xeon).", "melt and quench of the insulator on the channel with PET-MAD, 10 runs (295 atoms): 1,241 to 2,439 s each on 16 vCPUs (AMD EPYC).", "r²SCAN relaxation of the stack in our DFT code, 10 runs (391 atoms): 272 to 603 s each on 16 vCPUs (AMD EPYC, Intel Xeon)."]}